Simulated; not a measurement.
{"formula": "Cs2CuHgBr5", "space_group": "Cmc2_1", "property": "orbital make-up of the electronic states", "method": {"name": "r²SCAN+rVV10, with Löwdin's projections of the states", "program": "our DFT code", "known_error": "In our tests on 61 crystals, our DFT code and VASP agreed within 0.05 eV on a centre and 1 point on a share nine times in ten, but another choice of orbitals often changes a share by 10 to 60% of itself, and typically moves a centre by 0.1 eV, or by 0.3 for an early metal's d and 0.7 for a metal's p."}, "notes": ["Our DFT code projects the states on free atoms' orbitals, made orthogonal by Löwdin's method, and our own script averages over energy, so counts and shares are approximate.", "A shell's centre is the mean energy of the middle 80% of its filled states, over all its element's atoms, and its marks are the means around their 10% and 90% points. Its count includes its share of the bonds, so a formally empty shell has one too.", "Energies are from the valence-band top, and states are counted down to −12 eV, or −17 for Cs 5p, Hg 5d and Br 4p. A shell may have gaps between its marks, so its centre is a mean and needn't be a level. Weight in a distant band can pull a mark far out, and the centre too.", "The shares of the highest filled and the lowest empty state are means over any states that are degenerate with them. Those within 0.3 eV can differ, since a flatter band nearby can outweigh that state.", "The empty d shell of Cs isn't projected on, so the other atoms' shares take in part of that weight.", "These states are calculated without spin–orbit coupling, which would split Br 4p, Cs 5p and Hg 5d.", "The remaining notes are on the crystal's structure and ground state.", "r²SCAN binds monovalent Cu in halides too weakly against divalent Cu and the metal, by 0.3 to 0.5 eV for each Cu atom in our tests against measurement. So it makes the real CuCl, CuBr and CuI unstable, and halides with less Cu too stable.", "r²SCAN+rVV10 puts Cu's and Ag's filled d levels too high, so such a compound's gap is typically 1 to 2 eV too narrow, and can close."], "caution": "Some of these results are doubtful; see the notes after them.", "structure": {"cell": {"a": 4.422, "b": 20.779, "c": 13.846}, "sites": [["Cs", "4a", 0, 0.1132, 0], ["Cs", "4a", 0, 0.129, 0.3982], ["Cu", "4a", 0, 0.4176, 0.2718], ["Hg", "4a", 0, 0.2172, 0.6801], ["Br", "4a", 0, 0.086, 0.6805], ["Br", "4a", 0, 0.2819, 0.0462], ["Br", "4a", 0, 0.3038, 0.3268], ["Br", "4a", 0, 0.3435, 0.6987], ["Br", "4a", 0, 0.498, 0.3925]], "relaxed_in": "r²SCAN+rVV10", "starting_structure": "a calculated one from the Alexandria database"}, "values": {"filled_shells": {"Cs 5p": {"electrons_per_atom": 6.0, "centre_eV": -8.25, "lower_mark_eV": -8.4, "upper_mark_eV": -7.9}, "Cu 3d": {"electrons_per_atom": 9.9, "centre_eV": -0.64, "lower_mark_eV": -2.6, "upper_mark_eV": -0.1}, "Hg 5d": {"electrons_per_atom": 10.0, "centre_eV": -6.98, "lower_mark_eV": -7.3, "upper_mark_eV": -5.9}, "Br 4p": {"electrons_per_atom": 5.6, "centre_eV": -2.98, "lower_mark_eV": -4.8, "upper_mark_eV": -1.7}}, "shares_within_0.3_eV_of_the_valence_band_top_percent": {"Cu 3d": 76, "Br 4p": 21, "the rest": 2}, "shares_within_0.3_eV_of_the_conduction_band_bottom_percent": {"Br 4p": 36, "Cu 3d": 2, "Hg 5d": 1, "the rest": 61}, "shares_of_the_highest_filled_state_percent": {"Cu 3d": 74, "Br 4p": 24, "the rest": 2}, "shares_of_the_lowest_empty_state_percent": {"Br 4p": 31, "Cu 3d": 3, "Hg 5d": 1, "the rest": 65}}, "ground_state": {"method": "r²SCAN+rVV10", "program": "our DFT code", "energy_above_hull_meV_per_atom": 41, "magnetic_order": "none"}, "notes_on_the_results": {"notes": ["The highest energy at which Cs 5p holds most of the states is −7.99 eV, and the next band begins 0.60 eV above that.", "The rest of the states lies in shells that aren't named, such as most elements' outer s, or in no orbital, as between the atoms. At the conduction-band bottom it is so large that the named shells are a poor description. Most metals' empty p shells aren't projected on, so their neighbours' counts and shares take in part of that weight.", "The remaining notes are on the crystal's structure and ground state.", "The crystal's relaxation moved far from the starting structure."]}, "run_times": {"this_property": ["Our DFT code, r²SCAN+rVV10 single point with density of states (18 atoms, 147 k-points, 676-point k-mesh for the density of states): 6.6 min on 16 vCPUs (Intel Xeon)."]}}